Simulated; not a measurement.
{"formula": "Ba2PdGa3Al4", "space_group": "P-4m2", "property": "Bader charges", "method": {"name": "r²SCAN, with Bader's analysis of the density", "program": "our DFT code", "known_error": "In our tests on over 100 crystals, our DFT code's and VASP's mean charges of an element differed by 0.01 e in the median, and by about 0.3 e at most, in perchlorates, where our DFT code's match a calculation with all the electrons."}, "notes": ["Sites are numbered by element in the order of the structure's list, and are given only where an element's atoms differ by 0.05 e or more.", "A Bader charge is not an oxidation state: in a salt it's usually smaller, and in an alloy it also counts how the atoms share the space.", "Our own script averages the atoms' charges, and gives any maximum of the density on a bond between two like atoms of a non-metal or metalloid to those atoms.", "Electrons between the atoms, as in an electride, count as an atom's unless the density has a maximum there."], "structure": {"cell": {"a": 4.51, "c": 10.982}, "sites": [["Ba", "2g", 0, 0.5, 0.2472], ["Pd", "1a", 0, 0, 0], ["Ga", "1b", 0.5, 0.5, 0], ["Ga", "2g", 0, 0.5, 0.6348], ["Al", "1c", 0.5, 0.5, 0.5], ["Al", "1d", 0, 0, 0.5], ["Al", "2g", 0, 0.5, 0.8849]], "relaxed_in": "r²SCAN", "starting_structure": "a calculated one from the Alexandria database"}, "values": {"mean_charges_e": {"Ba": 1.18, "Pd": -1.62, "Ga": -1.38, "Al": 0.85}, "charges_of_unlike_sites_e": {"Ga1": -1.16, "Ga2": -1.49, "Al1": 0.67, "Al2": 0.64, "Al3": 1.05}, "mean_basin_volumes_Å3": {"Ba": 25.9, "Pd": 27.9, "Ga": 27.8, "Al": 15.1}}, "ground_state": {"method": "r²SCAN", "program": "our DFT code", "energy_above_hull_meV_per_atom": 67, "magnetic_order": "none"}, "run_times": {"this_property": ["Our DFT code, r²SCAN single point with Bader charges (10 atoms, 384 k-points): 57 s on 4 vCPUs (Intel Xeon)."]}}